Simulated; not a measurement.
{"formula": "NaTlAc2Te4", "space_group": "P2/m", "property": "orbital make-up of the electronic states", "method": {"name": "r²SCAN+rVV10, with Löwdin's projections of the states", "program": "our DFT code", "known_error": "In our tests on 61 crystals, our DFT code and VASP agreed within 0.05 eV on a centre and 1 point on a share nine times in ten, but another choice of orbitals often changes a share by 10 to 60% of itself, and typically moves a centre by 0.1 eV, or by 0.3 for an early metal's d and 0.7 for a metal's p."}, "notes": ["Our DFT code projects the states on free atoms' orbitals, made orthogonal by Löwdin's method, and our own script averages over energy, so counts and shares are approximate.", "A shell's centre is the mean energy of the middle 80% of its filled states, over all its element's atoms, and its marks are the means around their 10% and 90% points. Its count includes its share of the bonds, so a formally empty shell has one too.", "The shares of the highest filled and the lowest empty state are means over any states that are degenerate with them. Those within 0.3 eV can differ, since a flatter band nearby can outweigh that state.", "The rest of the states lies in shells that aren't named, such as most elements' outer s, or in no orbital, as between the atoms. Most metals' empty p shells aren't projected on, so their neighbours' counts and shares take in part of that weight.", "The d shell of Ac is wide enough to take in part of the neighbours' states, so its weight in the filled states can be too high.", "The f shell of Ac is empty in the free atom, so its count is mixed in from other states, and its weight in the filled states depends much on the projection.", "These states are calculated without spin–orbit coupling, which would split Te 5p and Tl 6p.", "The remaining notes are on the crystal's structure and ground state.", "The gap in r²SCAN+rVV10 is typically 20 to 30% too narrow, by our tests."], "values": {"filled_shells": {"Tl 6s": {"electrons_per_atom": 1.9, "centre_eV": -4.38, "lower_mark_eV": -5.6, "upper_mark_eV": -0.6}, "Tl 6p": {"electrons_per_atom": 1.1, "centre_eV": null, "lower_mark_eV": null, "upper_mark_eV": -1.5}, "Ac 6d": {"electrons_per_atom": 1.8, "centre_eV": null, "lower_mark_eV": null, "upper_mark_eV": -1.1}, "Ac 5f": {"electrons_per_atom": 0.4, "centre_eV": -2.59, "lower_mark_eV": -9.9, "upper_mark_eV": -0.8}, "Te 5s": {"electrons_per_atom": 1.7, "centre_eV": -10.21, "lower_mark_eV": -10.8, "upper_mark_eV": -9.5}, "Te 5p": {"electrons_per_atom": 4.6, "centre_eV": -1.8, "lower_mark_eV": -3.1, "upper_mark_eV": -0.9}}, "shares_within_0.3_eV_of_the_valence_band_top_percent": {"Te 5p": 65, "Tl 6s": 22, "Ac 5f": 5, "Ac 6d": 3, "Tl 6p": 1, "Te 5s": 1, "the rest": 2}, "shares_within_0.3_eV_of_the_conduction_band_bottom_percent": {"Ac 6d": 78, "Te 5p": 10, "Ac 5f": 2, "Te 5s": 1, "the rest": 9}, "shares_of_the_highest_filled_state_percent": {"Te 5p": 67, "Tl 6s": 24, "Ac 5f": 6, "Te 5s": 1, "the rest": 2}, "shares_of_the_lowest_empty_state_percent": {"Ac 6d": 82, "Te 5p": 8, "the rest": 9}}, "structure": {"cell": {"a": 8.284, "b": 4.775, "c": 8.227, "beta": 109.61}, "sites": [["Na", "1a", 0, 0, 0], ["Tl", "1e", 0.5, 0.5, 0], ["Ac", "1f", 0, 0.5, 0.5], ["Ac", "1g", 0.5, 0, 0.5], ["Te", "2m", 0.2438, 0, 0.7395], ["Te", "2n", 0.2492, 0.5, 0.257]], "relaxed_in": "r²SCAN+rVV10", "starting_structure": "a calculated one from the Alexandria database"}, "ground_state": {"method": "r²SCAN+rVV10", "program": "our DFT code", "energy_above_hull_meV_per_atom": 21, "magnetic_order": "none"}, "notes_on_the_results": {"notes": ["Part of Tl 6p lies far down, among the s bands, which pull its lower mark down to −10.3 eV, and can pull its centre too, which comes out at −3.50 eV, so neither is given as a value.", "Part of Ac 6d lies far down, among the s bands, which pull its lower mark down to −10.2 eV, and can pull its centre too, which comes out at −2.96 eV, so neither is given as a value.", "Energies are from the valence-band top, and states are counted down to −12 eV, or −17 for Tl 6s, Tl 6p, Ac 6d, Te 5s and Te 5p. A shell may have gaps between its marks, so its centre is a mean and needn't be a level. Weight in a distant band can pull a mark far out, and the centre too."]}, "run_times": {"this_property": ["Our DFT code, r²SCAN+rVV10 single point with density of states (8 atoms, 96 k-points, 588-point k-mesh for the density of states): 69 s on 16 vCPUs (Intel Xeon)."]}}